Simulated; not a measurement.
{"formula": "BaMg12", "space_group": "I4/mmm", "property": "surface energy and work function", "of": {"face": "(1 0 1)", "terminations": ["Mg, with Mg at 0.41 Å and 4 Mg at 1.15 Å beneath it as cut", "BaMg4, with Mg at 1.44 Å beneath it as cut"]}, "method": {"name": "r²SCAN on a slab", "program": "dft", "known_error": "In our r²SCAN tests, work functions were 0.2 eV too low on average and up to 0.7 (37 faces of 16 crystals), and five elements' mean surface energies within 21% of measurement; compounds' are untested."}, "notes": ["The surface stress is rough: in our test on one face of a metal, it went from 0.8 to 1.9 N/m with the mesh and the thickness.", "The cut breaks 31.2 Mg–Mg (2.97 to 3.66 Å) and 10.9 Ba–Mg (3.77 to 4.02 Å) bonds per nm², for the two new faces together.", "The slab's two sides differ, so its energy and stress are their means, and any pair of numbers is in the order of the terminations.", "The slab is bare and stoichiometric. A learned potential (PET-OMat) chose its cut and starting positions, from which r²SCAN relaxed it, with its middle held. A reconstruction may have been missed, and no other thickness was tried."], "values": {"mean_surface_energy_J_per_m2": 0.71, "work_function_eV": [3.57, 3.2], "mean_tensile_surface_stress_averaged_over_directions_N_per_m": 0.3, "outer_atoms_move_out_from_slab_middle_A": [{"Mg": -0.31}, {"Mg": {"least": -0.28, "greatest": 0.04}, "Ba": 0.06}]}, "structure": {"cell": {"a": 10.571, "c": 5.941}, "sites": [["Ba", "2a", 0, 0, 0], ["Mg", "8f", 0.25, 0.25, 0.25], ["Mg", "8i", 0.3567, 0, 0], ["Mg", "8j", 0.2773, 0.5, 0]], "relaxed_in": "r²SCAN", "starting_structure": "a calculated one from the Open Quantum Materials Database", "slab": {"atoms": 26, "thickness_A": 10.4, "surface_cell": {"a": 8.04, "b": 8.04, "gamma": 82.2}}}, "ground_state": {"method": "r²SCAN", "program": "dft", "energy_above_hull_meV_per_atom": 10, "magnetic_order": "none"}, "notes_on_the_results": {"notes": ["Another cut of this face gives 0.7 J/m², as the mean of its two sides."]}, "run_times": {"this_property": ["The learned potential PET-OMat, first guess at the structure, which DFT may not use (13 atoms): 10 s on 4 vCPUs (AMD EPYC).", "The learned potential PET-OMat, screening and relaxations of candidate slabs, 3 runs (at most 112 atoms): from 50 s (1 face) to 3.0 min (12 faces) on 16 vCPUs, summing to 5.4 min.", "r²SCAN relaxation in a fixed cell, 6 runs (cell with vacuum): from 24 s (26 atoms, 28 k-points, 4 steps) to 2.2 min (52 atoms, 14 k-points, 4 steps) on 16 vCPUs, summing to 7.1 min.", "r²SCAN single point, 11 runs: from 21 s (13 atoms, 637 k-points) to 1.9 min (52 atoms, 40 k-points, cell with vacuum) on 16 vCPUs, summing to 8.7 min.", "Together these used 5.7 vCPU-hours.", "These runs were for 6 cuts of its faces together."]}}